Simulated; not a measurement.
{"formula": "NiRhB", "space_group": "C2/m", "property": "Bader charges", "method": {"name": "r²SCAN, with Bader's analysis of the density", "program": "our DFT code", "known_error": "In our tests on over 100 crystals, our DFT code's and VASP's mean charges of an element differed by 0.01 e in the median, and by about 0.3 e at most, in perchlorates, where our DFT code's match a calculation with all the electrons."}, "notes": ["A Bader charge is not an oxidation state: in a salt it's usually smaller, and in an alloy it also counts how the atoms share the space.", "Our own script averages the atoms' charges, and gives any maximum of the density on a bond between two like atoms of a non-metal or metalloid to those atoms.", "Electrons between the atoms, as in an electride, count as an atom's unless the density has a maximum there."], "values": {"mean_charges_e": {"Ni": 0.1, "Rh": -0.1, "B": 0.01}, "mean_basin_volumes_Å3": {"Ni": 9.9, "Rh": 13.5, "B": 6.5}}, "structure": {"cell": {"a": 8.38, "b": 2.917, "c": 5.926, "beta": 124.45}, "sites": [["Ni", "4i", 0.1828, 0, 0.092], ["Rh", "4i", 0.4271, 0, 0.6509], ["B", "4i", 0.1353, 0, 0.6733]], "relaxed_in": "r²SCAN", "starting_structure": "a calculated one from the Alexandria database"}, "ground_state": {"method": "r²SCAN", "program": "our DFT code", "energy_above_hull_meV_per_atom": 42, "magnetic_order": "none"}, "run_times": {"this_property": ["Our DFT code, r²SCAN single point with Bader charges (6 atoms, 1,512 k-points): 33 s on 4 vCPUs (AMD EPYC)."]}}